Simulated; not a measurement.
{"formula": "BaSr2Hf2O7", "space_group": "I4/mmm", "property": "effective masses", "method": {"name": "r²SCAN without spin–orbit coupling or phonons, as the bare bands' conductivity masses, averaged over each edge's carriers at 300 K", "program": "The DFT code and BoltzTraP2 26.3.1", "known_error": "In our tests against HSE06 with spin–orbit coupling, r²SCAN's mean masses were 8% off for the electrons of 12 semiconductors and 13% off for the holes of nine, which were mostly too light."}, "notes": ["A carrier's mass is the harmonic mean over directions.", "The distance to the next band is the least at one k-point, among the states within 0.1 eV of the edge.", "Coordinates of k are in the reciprocal axes of the conventional cell.", "The remaining notes are on the crystal's structure and ground state.", "The gap in r²SCAN is typically 20 to 30% too narrow, by our tests."], "structure": {"cell": {"a": 4.137, "c": 21.031}, "sites": [["Ba", "2a", 0, 0, 0], ["Sr", "4e", 0, 0, 0.1869], ["Hf", "4e", 0, 0, 0.3986], ["O", "2b", 0, 0, 0.5], ["O", "4e", 0, 0, 0.301], ["O", "8g", 0, 0.5, 0.1008]], "relaxed_in": "r²SCAN", "starting_structure": "a calculated one, made by putting other elements into a structure from the Materials Project or the Crystallography Open Database and relaxing it with the learned potential PET-OMat"}, "values": {"electron_mass_mₑ": 0.54, "electron_masses_by_direction_mₑ": {"in the ab plane": 0.36, "along c": 28}, "electron_density_of_states_mass_mₑ": 0.99, "effective_density_of_conduction_states_at_300_K_per_cm3": 2.5e+19, "conduction_bottom_at": "Γ", "distance_to_the_next_conduction_band_eV": 0.16, "hole_mass_mₑ": 1.9, "hole_masses_by_direction_mₑ": {"in the ab plane": 2.5, "along c": 1.3}, "hole_density_of_states_mass_mₑ": 3.1, "effective_density_of_valence_states_at_300_K_per_cm3": 1.4e+20, "valence_top_at": "zone-boundary point k = (0.5, 0.5, 0)", "distance_to_the_next_valence_band_eV": 0.0}, "ground_state": {"method": "r²SCAN", "program": "dft", "energy_above_hull_meV_per_atom": 12, "magnetic_order": "none"}, "run_times": {"this_property": ["r²SCAN single point with band energies (12 atoms, 64 k-points, bands at 40 k-points): 16 s on 4 vCPUs (AMD EPYC).", "r²SCAN single point with band energies, 5 runs (12 atoms, 64 k-points): from 12 s (bands at 189 k-points) to 20 s (bands at 320 k-points) on 16 vCPUs (AMD EPYC), summing to 82 s.", "BoltzTraP2, band interpolation and Boltzmann transport (12 atoms, 9 bands, 541 irreducible k-points): 24 s on 4 vCPUs (AMD EPYC).", "Together these used 25 vCPU-minutes."]}}